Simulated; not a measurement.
{"material": "amorphous SiO₂/largely crystalline HfO₂ with an oxide layer of 75% Mg and 25% V", "family": "dipole layers between amorphous silica and largely crystalline hafnia", "design": {"dopant": "V", "codopant": "Mg", "share": 75}, "added_cations_1e14_per_cm2": {"Mg": 5.44, "V": 1.81}, "method": "Learned potentials made this structure. NEP89 quenched the two films, and PET-MAD relaxed them, and then, with every mass set to 25 u, melted the middle of the stack at 5000 K, held it at 3200 K for 4.5 ps, cooled it to 1400 K in 9 ps and then to 100 K, and relaxed it. r²SCAN at 500 eV (PAW, Γ point, dipole correction) then relaxed it for up to 12 steps, towards 0.12 eV/Å. Atoms tagged 0 stayed where the potentials put them, and those tagged 2 moved as one body. The undoped stacks' and crystalline oxides' values were calculated beforehand in the DFT code, with the same PAW files. A threshold shift is the vacuum step of a blank, which is the same stack with a layer of HfO₂, less this stack's.", "check_against_measurements": "This method missed its check: for six elements, differences between mean shifts were 0.32 V off, where 0.25 was allowed and predicting no change gives 0.44. That supports a large change's direction, and not its size. The other quantities are unchecked. No measured shift was compared for V.", "limits": "There is no silicon channel, gate metal or fixed charge, and the layer was put at the interface by hand. The potentials have no explicit long-range electrostatics. PET-MAD's energies favour large dipoles more than r²SCAN's do, so it probably exaggerates differences between layers. The slab's free faces can set its gap. The melt's height is fixed by an assumed volume for each oxide, which the added thickness mostly repeats.", "note": "This is one small glass. Its step scatters from glass to glass by 0.6 to 1.2 V, depending on the layer, so only the mean of many is a prediction. A state's shares are as the DFT code divides it among the atoms, and another division would give other shares.", "zero_of_the_shifts": "The blank only adds HfO₂ to HfO₂, which should shift nothing, yet its vacuum step lies 0.26 ± 0.05 V from that of the stack with no layer, for an unknown cause. So the zero of these shifts is unsure by about that much, and those from the blank were mostly more negative than the measured ones.", "threshold_shift_of_all_cells_V": {"mean": -0.298, "standard_error": 0.081, "cells": 127, "mean_from_the_stack_with_no_layer": -0.029}, "r2SCAN": {"vacuum_step_hafnia_less_silica_eV": -0.196, "slab_gap_eV": 2.529, "highest_filled_state_shares": {"O": 0.96, "Si": 0.0, "Hf": 0.04, "Mg": 0.0, "V": 0.0}, "lowest_empty_state_shares": {"O": 0.28, "Si": 0.0, "Hf": 0.05, "Mg": 0.0, "V": 0.67}, "threshold_shift_V": -1.169, "largest_force_left_eV_per_angstrom": 0.068, "dopants": {"Mg": {"effective_coordination_number": 4.29, "oxygen_bond_angstrom": 2.027, "share_of_its_oxygens_on_Si": 0.83, "share_of_its_oxygens_on_Hf": 0.17}, "V": {"effective_coordination_number": 3.89, "oxygen_bond_angstrom": 1.708, "share_of_its_oxygens_on_Si": 0.12, "share_of_its_oxygens_on_Hf": 0.62}}, "Si_O_Si_bridges": 40, "oxygens_on_one_Si": 16, "O_O_bonds": 0}, "structure_from_the_learned_potentials": {"cell_angstrom": [10.5, 10.5, 29.0], "elements": "O O O O O Si Si O Si Si Si Si O O O O O O Si O O O Si O Si Si O Si Si O O O O O O Si O O O O Si O O O O Si Si Si O O O Si Si Si O O O O O O O Si O O O Si O O Si Si O O Hf O O O Hf Hf O O O O Hf O O Hf O O Hf O Hf O O O Hf O O O O O Hf Hf O O O O O O O Hf O O O O O O O Hf Hf Hf Hf O O O O O Hf O O Hf Hf O O Hf Hf O O Hf Hf O Hf Hf O O O Mg O O O O V O Mg Mg O O O Mg Mg O O Mg V", "tags": "0001110111010010110000111011001110100011000101001010110000100111100011111221121121211121112222111222211222222112111211222111222222121121121112211111111111111111111", "positions_angstrom": [[0.65, 7.372, 8.847], [7.923, 1.244, 9.076], [8.606, 9.774, 6.063], [2.427, 9.184, 12.845], [3.021, 10.454, 10.82], [7.616, 7.034, 10.209], [7.054, 9.508, 6.506], [8.898, 7.997, 10.331], [8.158, 2.821, 9.47], [5.334, 6.861, 11.956], [3.577, 5.791, 7.438], [0.719, 7.12, 15.149], [9.646, 9.429, 8.37], [1.666, 3.479, 5.511], [3.039, 3.917, 13.214], [0.365, 2.667, 7.609], [6.311, 7.786, 10.956], [2.973, 7.79, 10.461], [6.63, 6.561, 7.241], [2.725, 1.775, 7.132], [2.504, 6.864, 6.839], [7.392, 6.573, 8.686], [4.093, 2.811, 13.721], [2.901, 2.634, 10.248], [3.945, 8.991, 13.614], [6.426, 0.661, 8.813], [5.638, 0.537, 10.184], [7.695, 5.332, 12.572], [10.016, 9.482, 6.802], [9.395, 3.806, 5.738], [9.346, 3.007, 10.476], [7.909, 5.658, 11.002], [7.624, 1.291, 12.136], [0.58, 0.2, 6.619], [6.67, 3.108, 10.387], [1.262, 1.297, 7.622], [8.175, 3.65, 8.051], [7.003, 2.709, 5.812], [7.348, 3.763, 12.908], [4.534, 5.849, 10.959], [0.353, 3.848, 6.462], [1.536, 0.612, 9.051], [5.041, 6.431, 7.53], [5.104, 2.434, 12.341], [3.737, 4.37, 6.692], [2.281, 9.059, 11.179], [5.783, 1.675, 6.121], [3.136, 2.977, 6.127], [6.973, 5.617, 15.48], [4.432, 2.27, 5.394], [6.902, 1.407, 15.037], [7.929, 3.869, 6.465], [2.993, 6.129, 10.391], [2.111, 1.251, 10.427], [6.676, 9.743, 8.078], [6.801, 7.912, 6.336], [5.627, 1.62, 7.756], [6.175, 0.134, 5.679], [4.199, 7.383, 13.051], [0.434, 5.36, 7.079], [0.163, 8.031, 6.386], [10.237, 8.504, 9.578], [0.701, 9.099, 10.751], [5.138, 6.53, 17.217], [7.984, 8.969, 12.916], [0.928, 6.899, 7.292], [2.892, 5.455, 8.869], [7.207, 5.324, 6.354], [6.722, 2.58, 11.993], [9.879, 4.503, 14.223], [1.961, 5.577, 11.484], [0.039, 3.491, 13.151], [6.969, 3.385, 15.486], [1.549, 0.159, 21.593], [10.293, 8.265, 23.603], [10.255, 6.714, 19.867], [7.059, 10.476, 16.257], [3.296, 1.576, 22.077], [5.513, 0.328, 17.661], [10.272, 1.511, 19.921], [6.798, 0.206, 23.548], [8.554, 0.626, 17.429], [10.294, 6.824, 22.08], [6.532, 3.07, 17.33], [0.224, 7.895, 16.467], [4.988, 6.18, 19.325], [5.045, 7.939, 21.79], [1.002, 1.072, 17.518], [8.561, 0.531, 19.431], [6.651, 1.421, 19.832], [5.046, 9.412, 23.178], [8.557, 5.411, 21.594], [3.296, 0.207, 23.549], [8.542, 7.937, 21.792], [1.677, 1.961, 19.117], [3.547, 1.386, 19.862], [5.105, 9.788, 12.95], [6.792, 8.265, 23.606], [5.045, 2.69, 21.786], [6.797, 5.455, 23.549], [5.046, 4.162, 23.177], [1.483, 5.75, 19.382], [6.34, 6.114, 12.955], [10.298, 5.456, 23.553], [3.296, 5.457, 23.551], [3.296, 8.267, 23.604], [8.557, 0.159, 21.594], [1.548, 5.409, 21.594], [10.298, 0.205, 23.551], [8.547, 7.707, 19.366], [3.375, 2.109, 17.409], [8.546, 2.688, 21.791], [6.504, 8.478, 15.8], [2.307, 9.467, 17.373], [4.483, 8.397, 18.736], [1.545, 7.937, 21.793], [5.09, 3.472, 14.769], [10.476, 9.874, 16.889], [3.294, 6.827, 22.078], [6.793, 6.826, 22.08], [1.546, 9.412, 23.179], [0.479, 5.506, 14.93], [6.802, 6.743, 19.968], [1.389, 3.862, 18.995], [5.05, 0.163, 21.593], [10.298, 3.015, 23.601], [8.546, 9.411, 23.179], [6.794, 3.016, 23.602], [1.548, 2.688, 21.789], [1.548, 4.161, 23.178], [5.314, 9.998, 19.513], [3.298, 3.015, 23.603], [3.791, 9.307, 15.219], [3.327, 7.858, 16.907], [6.795, 1.578, 22.078], [4.687, 4.29, 19.044], [1.141, 1.588, 11.68], [8.549, 4.161, 23.178], [5.067, 2.472, 18.491], [9.688, 9.329, 18.832], [2.768, 0.588, 16.202], [10.297, 1.574, 22.077], [5.047, 5.412, 21.592], [2.263, 6.462, 17.718], [3.235, 1.498, 14.255], [1.503, 0.568, 13.408], [8.989, 5.647, 13.418], [2.363, 7.109, 15.034], [7.198, 9.35, 19.531], [1.089, 0.089, 15.253], [9.352, 9.286, 13.755], [3.2, 6.562, 20.07], [1.586, 3.636, 11.86], [9.626, 1.93, 12.096], [10.042, 0.149, 13.048], [8.947, 3.719, 15.265], [8.916, 9.695, 15.428], [6.588, 10.094, 11.846], [2.736, 5.835, 13.48], [0.003, 7.929, 13.891], [8.013, 7.025, 17.585], [4.75, 2.308, 10.305], [6.699, 6.912, 16.466]]}, "structure_after_r2SCAN": {"cell_angstrom": [10.5, 10.5, 29.0], "elements": "O O O O O Si Si O Si Si Si Si O O O O O O Si O O O Si O Si Si O Si Si O O O O O O Si O O O O Si O O O O Si Si Si O O O Si Si Si O O O O O O O Si O O O Si O O Si Si O O Hf O O O Hf Hf O O O O Hf O O Hf O O Hf O Hf O O O Hf O O O O O Hf Hf O O O O O O O Hf O O O O O O O Hf Hf Hf Hf O O O O O Hf O O Hf Hf O O Hf Hf O O Hf Hf O Hf Hf O O O Mg O O O O V O Mg Mg O O O Mg Mg O O Mg V", "tags": "0001110111010010110000111011001110100011000101001010110000100111100011111221121121211121112222111222211222222112111211222111222222121121121112211111111111111111111", "positions_angstrom": [[0.65, 7.372, 8.847], [7.923, 1.244, 9.076], [8.606, 9.774, 6.063], [2.532, 9.117, 12.795], [3.101, 10.355, 10.72], [7.675, 6.978, 10.211], [7.054, 9.508, 6.506], [8.93, 7.974, 10.32], [8.202, 2.806, 9.461], [5.407, 6.754, 11.923], [3.577, 5.791, 7.438], [0.859, 6.96, 15.045], [9.646, 9.429, 8.37], [1.666, 3.479, 5.511], [3.172, 3.77, 13.216], [0.365, 2.667, 7.609], [6.366, 7.705, 10.95], [3.007, 7.708, 10.442], [6.63, 6.561, 7.241], [2.725, 1.775, 7.132], [2.504, 6.864, 6.839], [7.392, 6.573, 8.686], [4.21, 2.65, 13.73], [2.968, 2.576, 10.235], [4.045, 8.876, 13.551], [6.426, 0.661, 8.813], [5.665, 0.534, 10.192], [7.778, 5.228, 12.558], [10.016, 9.482, 6.802], [9.395, 3.806, 5.738], [9.42, 2.948, 10.434], [8.006, 5.605, 10.993], [7.726, 1.194, 12.056], [0.58, 0.2, 6.619], [6.736, 3.093, 10.391], [1.262, 1.297, 7.622], [8.175, 3.65, 8.051], [7.003, 2.709, 5.812], [7.455, 3.649, 12.879], [4.608, 5.761, 10.903], [0.353, 3.848, 6.462], [1.536, 0.612, 9.051], [5.041, 6.431, 7.53], [5.204, 2.325, 12.332], [3.737, 4.37, 6.692], [2.341, 8.993, 11.146], [5.783, 1.675, 6.121], [3.136, 2.977, 6.127], [7.12, 5.347, 15.373], [4.432, 2.27, 5.394], [7.119, 1.151, 14.936], [7.929, 3.869, 6.465], [3.052, 6.06, 10.397], [2.204, 1.175, 10.406], [6.676, 9.743, 8.078], [6.801, 7.912, 6.336], [5.627, 1.62, 7.756], [6.175, 0.134, 5.679], [4.272, 7.274, 12.998], [0.434, 5.36, 7.079], [0.163, 8.031, 6.386], [10.257, 8.506, 9.575], [0.752, 9.072, 10.74], [5.344, 6.261, 17.137], [8.099, 8.833, 12.838], [0.928, 6.899, 7.292], [2.892, 5.455, 8.869], [7.207, 5.324, 6.354], [6.811, 2.478, 11.966], [9.999, 4.355, 14.156], [2.068, 5.468, 11.506], [0.128, 3.356, 13.063], [7.152, 3.12, 15.443], [1.828, -0.224, 21.495], [10.572, 7.881, 23.505], [10.508, 6.364, 19.765], [7.246, 10.211, 16.158], [3.575, 1.193, 21.978], [5.761, -0.003, 17.582], [10.535, 1.156, 19.833], [7.076, -0.177, 23.45], [8.768, 0.291, 17.353], [10.573, 6.441, 21.982], [6.806, 2.711, 17.273], [0.318, 7.653, 16.377], [5.265, 5.834, 19.235], [5.324, 7.556, 21.691], [1.216, 0.826, 17.428], [8.807, 0.181, 19.363], [6.902, 1.069, 19.748], [5.324, 9.029, 23.08], [8.835, 5.028, 21.496], [3.574, -0.176, 23.451], [8.821, 7.554, 21.694], [1.932, 1.628, 19.057], [3.82, 1.026, 19.783], [5.193, 9.678, 12.876], [7.07, 7.882, 23.508], [5.324, 2.307, 21.688], [7.076, 5.072, 23.45], [5.324, 3.779, 23.079], [1.739, 5.416, 19.293], [6.4, 5.985, 12.916], [10.577, 5.072, 23.455], [3.574, 5.074, 23.453], [3.575, 7.884, 23.506], [8.835, -0.224, 21.496], [1.827, 5.026, 21.496], [10.576, -0.178, 23.453], [8.799, 7.361, 19.265], [3.63, 1.784, 17.36], [8.825, 2.305, 21.693], [6.66, 8.216, 15.671], [2.451, 9.19, 17.305], [4.67, 8.095, 18.66], [1.824, 7.554, 21.695], [5.242, 3.223, 14.794], [10.646, 9.627, 16.819], [3.573, 6.444, 21.98], [7.072, 6.443, 21.982], [1.825, 9.029, 23.081], [0.658, 5.342, 14.782], [7.084, 6.377, 19.871], [1.683, 3.526, 18.907], [5.329, -0.22, 21.495], [10.576, 2.632, 23.502], [8.825, 9.028, 23.08], [7.073, 2.633, 23.504], [1.827, 2.304, 21.691], [1.827, 3.778, 23.08], [5.561, 9.655, 19.438], [3.577, 2.632, 23.505], [3.953, 9.133, 15.164], [3.508, 7.607, 16.869], [7.074, 1.195, 21.98], [4.978, 3.962, 18.912], [1.255, 1.478, 11.672], [8.828, 3.778, 23.08], [5.327, 2.12, 18.442], [9.92, 9.007, 18.766], [2.918, 0.337, 16.139], [10.576, 1.191, 21.979], [5.326, 5.029, 21.494], [2.419, 6.217, 17.624], [3.327, 1.338, 14.215], [1.578, 0.471, 13.4], [9.08, 5.515, 13.404], [2.502, 6.965, 14.974], [7.439, 8.994, 19.468], [1.226, -0.174, 15.186], [9.494, 9.124, 13.649], [3.473, 6.178, 19.964], [1.71, 3.523, 11.849], [9.721, 1.822, 12.03], [10.132, 0.051, 13.01], [9.124, 3.538, 15.219], [9.079, 9.426, 15.327], [6.69, 10.0, 11.815], [2.831, 5.676, 13.468], [0.164, 7.774, 13.772], [8.19, 6.766, 17.461], [4.819, 2.325, 10.314], [6.874, 6.656, 16.353]]}, "run_times": ["melt and quench of 2 cells with the learned potential PET-MAD, 64 runs (163 atoms): 3,228 to 6,364 s each on 4 vCPUs (AMD EPYC, Intel Xeon).", "r²SCAN relaxation, 128 runs (163 atoms): 107 to 753 s each on 16 vCPUs (AMD EPYC, Intel Xeon).", "HSE06 single point, 4 runs (163 atoms): 547 to 902 s each on 16 vCPUs (AMD EPYC, Intel Xeon)."]}